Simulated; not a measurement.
{"formula": "Gd3Al5O12", "space_group": "Ia-3d", "property": "orbital make-up of the electronic states", "method": {"name": "r²SCAN, with Löwdin's projections of the states", "program": "our DFT code", "known_error": "In our tests on 61 crystals, our DFT code and VASP agreed within 0.05 eV on a centre and 1 point on a share nine times in ten, but another choice of orbitals often changes a share by 10 to 60% of itself, and typically moves a centre by 0.1 eV, or by 0.3 for an early metal's d and 0.7 for a metal's p."}, "notes": ["Our DFT code projects the states on free atoms' orbitals, made orthogonal by Löwdin's method, and our own script averages over energy, so counts and shares are approximate.", "A shell's centre is the mean energy of the middle 80% of its filled states, over all its element's atoms, and its marks are the means around their 10% and 90% points. Its count includes its share of the bonds, so a formally empty shell has one too.", "What a shell has below the lowest energy that is counted, as in the 2s bands of N, O and F, is left out, so its count can be short.", "r²SCAN puts Gd's filled 4f states about 3 eV too high, and its empty ones too low.", "Energies are from the valence-band top, and states are counted down to −12 eV. A shell may have gaps between its marks, so its centre is a mean and needn't be a level. Weight in a distant band can pull a mark far out, and the centre too.", "The shares of the highest filled and the lowest empty state are means over any states that are degenerate with them. Those within 0.3 eV can differ, since a flatter band nearby can outweigh that state.", "The rest of the states lies in shells that aren't named, such as most elements' outer s, or in no orbital, as between the atoms. Most metals' empty p shells aren't projected on, so their neighbours' counts and shares take in part of that weight.", "The d shell of Gd is wide enough to take in part of the neighbours' states, so its weight in the filled states can be too high.", "These states are calculated without spin–orbit coupling, which would split Gd 4f.", "The remaining notes are on the crystal's structure and ground state.", "The gap in r²SCAN is typically 20 to 30% too narrow, by our tests.", "r²SCAN can choose the wrong magnetic order, or give one to a crystal that really has none."], "caution": "The crystal's structure or ground state is in some doubt; see the notes after the results.", "values": {"filled_shells": {"Gd 5d": {"electrons_per_atom": 1.2, "centre_eV": -2.41, "lower_mark_eV": -4.6, "upper_mark_eV": -0.7}, "Gd 4f": {"electrons_per_atom": 7.1, "centre_eV": -1.76, "lower_mark_eV": -2.2, "upper_mark_eV": -1.1}, "Al 3p": {"electrons_per_atom": 0.7, "centre_eV": -3.18, "lower_mark_eV": -4.6, "upper_mark_eV": -1.5}, "O 2p": {"electrons_per_atom": 5.1, "centre_eV": -1.97, "lower_mark_eV": -4.3, "upper_mark_eV": -0.4}}, "shares_within_0.3_eV_of_the_valence_band_top_percent": {"O 2p": 85, "Gd 4f": 10, "Gd 5d": 2, "Al 3p": 1, "the rest": 2}, "shares_within_0.3_eV_of_the_conduction_band_bottom_percent": {"Gd 4f": 48, "Gd 5d": 42, "O 2p": 5, "Al 3p": 1, "the rest": 3}, "shares_of_the_highest_filled_state_percent": {"O 2p": 88, "Gd 4f": 8, "Gd 5d": 2, "the rest": 2}, "shares_of_the_lowest_empty_state_percent": {"Gd 5d": 81, "O 2p": 10, "Al 3p": 3, "Gd 4f": 3, "the rest": 3}}, "structure": {"cell": {"a": 12.107}, "sites": [["Gd", "24c", 0.125, 0, 0.25], ["Al", "16a", 0, 0, 0], ["Al", "24d", 0.375, 0, 0.25], ["O", "96h", 0.0317, 0.049, 0.6483]], "relaxed_in": "r²SCAN", "starting_structure": "a calculated one from the Materials Project"}, "ground_state": {"method": "r²SCAN", "program": "our DFT code", "energy_above_hull_meV_per_atom": 0, "magnetic_order": "antiferromagnetic", "kind_of_order_is_decided_in_this_method": false}, "notes_on_the_results": {"notes": ["The remaining notes are on the crystal's structure and ground state.", "The magnetic order is undecided, since the lowest states are too close to rank with confidence.", "The gap depends on the order: in r²SCAN and on the same k-points, another state, with a net moment of 7.0 μB per formula unit, has a gap that is 0.13 eV narrower."]}, "run_times": {"this_property": ["Our DFT code, r²SCAN single point with density of states (80 atoms, 3×3×3 k-mesh, 7×7×7 k-mesh for the density of states, spin-polarised): 20 min on 16 vCPUs (Intel Xeon)."]}}